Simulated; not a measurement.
{"material": "P-3m1 PtSe₂(0001) on I4/mmm Na₃PaF₈(112)", "family": "metals on semiconductors and insulators", "design": {"substrate": "Na3PaF8", "film": "PtSe2", "fit": 1}, "method": "One abrupt interface between two stoichiometric slabs in vacuum, at 0 K, with the film strained to the substrate. Indices are on the axes of each space group's standard setting. Each crystal was relaxed beforehand in r²SCAN+rVV10 in VASP. The learned potential PET-MAD ranked its faces and endings, and with D3 chose the arrangement, and but for magnetic metals and some other magnets set the film's thinning and inner displacements and each slab's far face, which DFT holds as they are. r²SCAN+rVV10 in our DFT code (PAW, 480 eV, dipole correction) relaxed up to 6 Å on each side of the interface, and the same atoms of each slab alone, for up to three pairs of endings. The values are those of the pair with the highest work of separation less the cost of its two cuts, which is the potential's less what the bare slabs gain in DFT. Band edges are those of the unstrained bulk crystals in HSE06, plus any spin–orbit shift from r²SCAN in VASP, lined up by the atoms' potentials in each slab's middle, and followed to the interface along any field there.", "check_against_measurements": {"summary": "The barriers were compared with published measurements on 249 pairs, whatever face was measured and with a pair's two barriers related by its measured gap, and were 0.45 eV off for electrons and 0.53 for holes (root mean square), with the largest misses on wide gaps. Their differences between two substrates under one metal beat predicting none, though for electrons only narrowly without the gaps of over 5 eV, but those between two metals on one substrate didn't: they were 0.44 eV off against 0.38, though 70% of those measured at 0.2 eV or more had the right sign. The works were compared with those of 62 pairs, mostly from liquid drops on ceramics or glass and then raised by 28% (the median by which the solid metals' calculated surface energies exceed their liquids' measured surface tensions), and were 0.76 J/m² too high on average, most of all on nitrides, SiC and diamond, and their differences were worse than predicting none (1.04 against 0.54 J/m²). The dipole is unchecked. Where two metals' barriers were calculated to differ by 0.65 eV or more, the measured difference was typically a third of that, so a ranking of metals is the calculation's, and may not hold in real contacts. The 25 electron barriers that were calculated at 0.6 eV or less, with 1.5 eV or more for holes, were 0.5 eV too low on average. About a fifth of the library was added after this comparison: most of its magnets, ordered alloys and semimetals, every crystal of over 24 atoms, and those with Pr, Nd or a noble gas. Eleven electron barriers with those metals, seven of them Cr's, were then 0.77 eV off, or 0.43 without Cr on BN, which was 2.2 eV too low. Three more were stopped unfinished.", "properties": {"electron barrier": {"bar": "missed, with an error in a change of substrate of 0.63 eV, against a bar of 0.40 and 1.31 for predicting no change", "least_change_taken_as_resolved": "0.65 eV"}, "hole barrier": {"bar": "missed, with an error in a change of substrate of 0.80 eV, against a bar of 0.40 and 1.71 for predicting no change", "least_change_taken_as_resolved": "0.8 eV"}}, "failed": {"a barrier's change between two metals on one substrate": "an error of 0.44 eV, against a bar of 0.40 and 0.38 for predicting no change", "work of separation": "an error in a change of 1.04 J/m², against a bar of 0.45 and 0.54 for predicting no change"}}, "known_limit": "Against measurements of liquid metals on crystals with a gap, this method's works of separation did worse than predicting no change. They are those of ideal, clean faces, and can be many times the measured ones, above all on diamond, SiC and nitrides.", "warnings": ["Nothing tests how far the two crystals would react in time, or whether this interface could be grown. Other faces, endings or oxygen contents can give very different values."], "caution": "Some of these results are doubtful; see the notes after them.", "substrate": {"formula": "Na3PaF8", "space_group": "I4/mmm", "lattice_lengths_A": [5.366, 5.366, 10.707], "face": "(112)", "cells_in_the_ending": 1, "outer_planes_before_relaxing": "F, F₃ at 1.5 Å, Na₃Pa at 2.2 Å, F₄ at 3.0 Å (the cut goes through a plane of F₄, and leaves it partly filled, with F)", "on_the_relaxed_bare_face": "each element's outermost atom lies at a depth of 0.0 Å for F, 2.0 Å for Pa and 2.2 Å for Na", "hse06_gap_eV": 6.31, "r2scan_rvv10_gap_without_spin_orbit_coupling_eV": 4.95, "spin_orbit_coupling_included": true, "bare_ionisation_energy_eV": 10.64, "bare_electron_affinity_eV": 4.34}, "film": {"formula": "PtSe2", "space_group": "P-3m1", "lattice_lengths_A": [3.73, 3.73, 5.346], "face": "(0001)", "cells_in_the_ending": 1, "outer_planes_before_relaxing": "Se, Pt at 1.3 Å, Se at 2.6 Å", "on_the_relaxed_bare_face": "each element's outermost atom lies at a depth of 0.0 Å for Se and 1.3 Å for Pt", "note": "The lattice lengths are the unstrained crystal's, and the bare levels the strained film's.", "bare_work_function_eV": 4.98}, "fit": "4 cells of PtSe₂(0001) on 1 of Na₃PaF₈(112), with [1-100] along [11-1], in 49.8 Å² and 108 atoms; the film is strained by +1.7% and +1.6% in the plane and −2.4% along its normal", "values": {"electron_barrier_eV": 0.61, "hole_barrier_eV": 5.7, "work_of_separation_J_per_m2": 0.2, "shortest_distance_across_A": 2.81, "interface_dipole_eV": 0.04}, "standard_errors": {"electron_barrier_eV": 0.12, "hole_barrier_eV": 0.12, "interface_dipole_eV": 0.12}, "definitions": {"electron_barrier_eV": "The substrate's conduction edge less the Fermi level.", "hole_barrier_eV": "The Fermi level less the substrate's valence edge.", "work_of_separation_J_per_m2": "The energy to part the interface into two relaxed slabs, with the film still strained.", "shortest_distance_across_A": "The shortest distance between an atom of the substrate and one of the film.", "interface_dipole_eV": "How far joining raises the film's levels against the substrate's, from where a common vacuum level puts them.", "standard_errors": "Rough allowances for tied endings, a field in a slab, charge in r²SCAN's bands or a semimetal's gap on the k-mesh. They aren't statistical, and leave out the method's own error."}, "search": ["the learned potential PET-MAD, with D3's dispersion, relaxed 32 placings, and has a work of separation of 0.30 J/m² for this one", "Na₃PaF₈ ends, before relaxing and in one cell of its face, in F, F₃ at 1.5 Å, Na₃Pa at 2.2 Å, F₄ at 3.0 Å (the cut goes through a plane of F₄, and leaves it partly filled, with F)", "PtSe₂ ends, before relaxing and in one cell of its face, in Se, Pt at 1.3 Å, Se at 2.6 Å"], "other_endings": [], "bonding": "shortest distance across 2.81 Å (Se–F, the film's atom first); contacts within 1.17 times their covalent radii and 0.7 Å of both atoms' shortest: none", "structure": {"cell_A": [[6.562, 0.0, 0.0], [0.0, 7.588, 0.0], [0.0, 0.0, 48.0]], "symbols": "F F F F Na Na Na Pa F F F F F F F F Na Na Na Pa F F F F F F F F Na Na Na Pa F F F F F F F F Na Na Na Pa F F F F F F F F Na Na Na Pa F F F F F F F F Na Na Na Pa F F F F Se Pt Se Se Pt Se Se Pt Se Se Pt Se Se Pt Se Se Pt Se Se Pt Se Se Pt Se Se Pt Se Se Pt Se Se Pt Se Se Pt Se", "substrate_atoms": 72, "positions_from_the_learned_potential_A": [[2.17, 7.58, 6.78], [3.28, 1.82, 8.3], [3.27, 5.75, 8.28], [6.54, 7.58, 8.22], [2.34, 3.78, 8.98], [5.38, 1.73, 9.12], [5.38, 5.84, 9.11], [2.11, 7.57, 8.85], [4.16, 7.57, 9.85], [1.04, 5.64, 9.51], [1.04, 1.93, 9.52], [4.57, 3.8, 9.86], [1.93, 7.58, 11.07], [5.41, 5.64, 11.43], [5.4, 1.95, 11.43], [2.36, 3.81, 11.24], [4.27, 7.59, 12.14], [1.07, 5.69, 12.06], [1.07, 1.88, 12.06], [4.39, 3.8, 12.1], [6.48, 3.79, 12.84], [3.27, 2.01, 12.82], [3.28, 5.59, 12.83], [6.54, -0.0, 13.01], [4.35, 3.79, 14.32], [1.02, 1.8, 14.48], [1.02, 5.79, 14.48], [4.46, 7.59, 14.48], [6.54, 3.79, 15.21], [3.26, 1.9, 15.21], [3.26, 5.69, 15.21], [6.54, -0.0, 15.21], [2.06, -0.0, 15.95], [5.5, 5.79, 15.95], [5.5, 1.8, 15.95], [2.17, 3.79, 16.1], [6.54, -0.0, 17.42], [3.21, 5.59, 17.57], [3.21, 1.99, 17.57], [0.09, 3.79, 17.57], [2.17, -0.0, 18.31], [5.45, 5.69, 18.31], [5.45, 1.9, 18.31], [2.17, 3.79, 18.31], [4.25, 3.79, 19.04], [1.14, 1.99, 19.04], [1.14, 5.59, 19.04], [4.36, -0.0, 19.2], [2.19, 3.79, 20.54], [5.43, 1.8, 20.7], [5.44, 5.8, 20.71], [2.24, 0.01, 20.69], [4.41, 3.79, 21.36], [1.09, 1.9, 21.42], [1.09, 5.68, 21.43], [4.33, 0.01, 21.42], [6.37, 0.01, 22.28], [3.31, 5.76, 22.12], [3.3, 1.84, 22.14], [0.23, 3.78, 22.42], [4.17, 7.58, 23.71], [1.1, 5.72, 23.98], [1.11, 1.86, 24.0], [4.59, 3.8, 23.68], [6.35, 7.58, 24.54], [3.35, 5.56, 24.42], [3.35, 2.03, 24.42], [0.07, 3.79, 24.63], [2.21, 3.8, 25.27], [5.46, 1.99, 25.28], [5.47, 5.58, 25.3], [0.09, 3.77, 26.74], [3.37, 1.88, 41.22], [2.27, 7.57, 39.95], [4.46, 7.57, 38.69], [3.37, 1.88, 36.02], [2.28, 7.57, 34.76], [4.47, 7.57, 33.49], [3.39, 1.89, 30.87], [2.29, 7.57, 29.63], [4.47, 7.57, 28.32], [3.37, 5.67, 41.22], [2.27, 3.77, 39.95], [4.46, 3.77, 38.69], [3.37, 5.68, 36.02], [2.28, 3.78, 34.76], [4.47, 3.78, 33.49], [3.39, 5.65, 30.86], [2.28, 3.77, 29.61], [4.43, 3.77, 28.35], [0.09, 3.77, 41.22], [5.55, 1.88, 39.95], [1.18, 1.87, 38.69], [0.09, 3.78, 36.02], [5.56, 1.88, 34.76], [1.19, 1.88, 33.49], [0.07, 3.77, 30.84], [5.56, 1.88, 29.59], [1.21, 1.84, 28.35], [0.09, 7.57, 41.22], [5.55, 5.67, 39.95], [1.18, 5.67, 38.69], [0.09, 7.57, 36.02], [5.56, 5.68, 34.76], [1.19, 5.67, 33.49], [0.1, 7.57, 30.85], [5.56, 5.67, 29.59], [1.22, 5.7, 28.36]], "relaxed_positions_A": [[2.17, 7.58, 6.78], [3.28, 1.82, 8.3], [3.27, 5.75, 8.28], [6.54, 7.58, 8.22], [2.34, 3.78, 8.98], [5.38, 1.73, 9.12], [5.38, 5.84, 9.11], [2.11, 7.57, 8.85], [4.16, 7.57, 9.85], [1.04, 5.64, 9.51], [1.04, 1.93, 9.52], [4.57, 3.8, 9.86], [1.93, 7.58, 11.07], [5.41, 5.64, 11.43], [5.4, 1.95, 11.43], [2.36, 3.81, 11.24], [4.27, 7.59, 12.14], [1.07, 5.69, 12.06], [1.07, 1.88, 12.06], [4.39, 3.8, 12.1], [6.48, 3.79, 12.84], [3.27, 2.01, 12.82], [3.28, 5.59, 12.83], [6.54, 0.0, 13.01], [4.35, 3.79, 14.32], [1.02, 1.8, 14.48], [1.02, 5.79, 14.48], [4.46, 7.59, 14.48], [6.54, 3.79, 15.21], [3.26, 1.9, 15.21], [3.26, 5.69, 15.21], [6.54, 0.0, 15.21], [2.06, 0.0, 15.95], [5.5, 5.79, 15.95], [5.5, 1.8, 15.95], [2.17, 3.79, 16.1], [6.54, 0.0, 17.42], [3.21, 5.59, 17.57], [3.21, 1.99, 17.57], [0.09, 3.79, 17.57], [2.17, 0.0, 18.31], [5.45, 5.69, 18.31], [5.45, 1.9, 18.31], [2.17, 3.79, 18.31], [4.25, 3.79, 19.04], [1.14, 1.99, 19.04], [1.14, 5.59, 19.04], [4.36, 0.0, 19.2], [2.19, 3.79, 20.5], [5.43, 1.78, 20.69], [5.43, 5.81, 20.69], [2.26, 0.0, 20.69], [4.43, 3.79, 21.38], [1.09, 1.89, 21.46], [1.09, 5.69, 21.46], [4.34, 0.0, 21.41], [6.36, 0.0, 22.25], [3.33, 5.76, 22.09], [3.33, 1.83, 22.1], [0.21, 3.79, 22.39], [4.16, 7.59, 23.64], [1.09, 5.71, 23.94], [1.09, 1.87, 23.94], [4.59, 3.79, 23.66], [6.35, 7.58, 24.57], [3.35, 5.55, 24.42], [3.35, 2.03, 24.42], [0.07, 3.79, 24.6], [2.2, 3.79, 25.17], [5.47, 2.01, 25.22], [5.48, 5.57, 25.23], [0.11, 3.78, 26.67], [3.41, 1.87, 41.26], [2.31, 7.57, 39.98], [4.5, 7.56, 38.73], [3.41, 1.88, 36.06], [2.32, 7.57, 34.79], [4.51, 7.57, 33.52], [3.39, 1.9, 30.9], [2.28, 7.57, 29.67], [4.45, 7.57, 28.34], [3.41, 5.67, 41.26], [2.31, 3.77, 39.98], [4.5, 3.77, 38.73], [3.41, 5.67, 36.06], [2.32, 3.78, 34.79], [4.51, 3.77, 33.52], [3.39, 5.65, 30.9], [2.28, 3.77, 29.63], [4.42, 3.77, 28.36], [0.13, 3.77, 41.26], [5.6, 1.87, 39.98], [1.22, 1.87, 38.73], [0.13, 3.78, 36.06], [5.6, 1.88, 34.79], [1.23, 1.88, 33.52], [0.07, 3.77, 30.87], [5.55, 1.88, 29.61], [1.21, 1.83, 28.37], [0.13, 7.57, 41.26], [5.6, 5.67, 39.98], [1.22, 5.67, 38.73], [0.13, 7.57, 36.06], [5.6, 5.67, 34.79], [1.23, 5.67, 33.52], [0.08, 7.57, 30.89], [5.56, 5.67, 29.61], [1.21, 5.72, 28.37]], "largest_force_eV_per_A": 0.028}, "notes_on_the_results": {"warnings": ["The slab of Na₃PaF₈ carries a field, by which its levels are put 0.14 eV lower at the interface than in its middle. The values are less sure for that.", "Na₃PaF₈'s bare levels, and so the dipole, are those of its partly filled plane, and may be far from a real surface's. So may the line-up, where the crystals hardly bond.", "PtSe₂ has few states at its Fermi level, which its faces, strain or doping can therefore move, and it's calculated without spin–orbit coupling. On this k-mesh its slab shows a gap of 0.24 eV, within which that level is unsure, and the standard errors allow half of it.", "The calculated cell of PtSe₂ differs in shape from its measured one by over 5%, so the fit and the strains may not be the real crystal's."]}, "run_times": ["structure search with the learned potential PET-MAD and D3 (108 atoms): 172 s on 16 vCPUs (AMD EPYC).", "r²SCAN+rVV10 potentials and edges of a bulk crystal in our DFT code (12 atoms): 8 s on 16 vCPUs (Intel Xeon).", "HSE06 band edges of a bulk crystal in our DFT code (12 atoms): 41 s on 16 vCPUs (AMD EPYC).", "r²SCAN+rVV10 relaxation of a slab in our DFT code, 2 runs (72 to 108 atoms): 306 to 2,040 s each on 16 vCPUs (Intel Xeon).", "r²SCAN+rVV10 single point of a slab in our DFT code (108 atoms): 2,839 s on 60 vCPUs (Intel Xeon).", "r²SCAN+rVV10 single point of a slab in our DFT code (72 atoms): 512 s on 16 vCPUs (Intel Xeon).", "r²SCAN+rVV10 relaxation of a slab in our DFT code (36 atoms): 48 s on 16 vCPUs (Intel Xeon).", "r²SCAN+rVV10 single point of a slab in our DFT code (36 atoms): 144 s on 16 vCPUs (Intel Xeon)."]}